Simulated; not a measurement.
{"formula": "MgCuAs", "space_group": "P4/nmm", "property": "point defect", "of": {"defect": "interstitial H"}, "method": {"name": "HSE06 supercell at one k-point, with the atoms held where r²SCAN left them after a search in PBEsol, and corrected for its size", "program": "VASP 6.6.1, with our DFT code for the band gap and the permittivities, our DFT code for the step to the valence-band top, and pydefect 0.10.1 for the correction", "known_error": "Hydrogen's levels were 0.09 eV from measured ones on average in eight semiconductors. Any check of this hybrid's levels against measurement, here or in the notes, used r²SCAN's step from the supercell's highest filled level to the valence-band top. None was repeated with the hybrid's own step, which is used here. That step is calculated in our DFT code, and is taken to be the same in VASP."}, "notes": ["Only its likeliest places were calculated, so a lower one may have been missed. Only the nearest neighbours are listed, so longer bonds may be left out.", "A shallow level's depth isn't the hybrid's own, since the model takes its mass and permittivity from the study in r²SCAN.", "The remaining notes are on the crystal's structure and ground state.", "A real form can lie above another if it is made at high pressure or temperature. DFT can also misrank two forms, as r²SCAN puts rutile above anatase, and hcp Co above bcc."], "caution": "Some of these results are doubtful; see the notes after them.", "structure": {"origin_choice": 2, "cell": {"a": 3.961, "c": 6.266}, "sites": [["Mg", "2c", 0.25, 0.25, 0.3209], ["Cu", "2a", 0.75, 0.25, 0], ["As", "2c", 0.25, 0.25, 0.7466]], "relaxed_in": "r²SCAN", "starting_structure": "a calculated one from the Materials Project"}, "values": {"host_band_gap_eV": 0.23, "stable_charges": [0, -1], "transition_levels": [{"charges": "0/-1", "above_valence_band_eV": 0.0, "below_conduction_band_eV": 0.23, "kind": "shallow acceptor"}]}, "ground_state": {"method": "r²SCAN", "program": "our DFT code", "energy_above_hull_meV_per_atom": 22, "magnetic_order": "none"}, "notes_on_the_results": {"notes": ["Charges from +1 to −1 were calculated, in a supercell of 48 atoms whose images lie 10.1 Å apart. There, at one mean-value k-point, away from Γ, VASP relaxed eleven defect structures with PBEsol, and then, with r²SCAN, the best at each charge that the defect held. A relaxation stops, often at its first step in the second functional, once it is predicted to gain under 4 meV more in the first or 8 meV in the second, and that gain is counted. One that runs out of steps may have up to 50 meV left. The size correction (after Kumagai and Oba) uses a static permittivity of 22 to 26 by axis, from our DFT code's perturbation theory with r²SCAN. That functional gives this crystal a direct gap of only 0.12 eV, so the permittivity is a rough one, from a coarse k-mesh that avoids the points of high symmetry.", "VASP then ran HSE06 on three of the defect's structures and on the perfect cell, with the atoms held. Those are the states that were stable in r²SCAN or might become so, and the hybrid hasn't tested any other charge. The valence-band top is the perfect cell's highest level, moved by HSE06's own step from its k-point to the true top, and the gap of 0.2 eV is HSE06's by our DFT code. The step from the perfect cell's highest filled level to the valence-band top is 0.82 eV, by two HSE06 runs in our DFT code on r²SCAN's structures: the perfect supercell at its one k-point, and the crystal's own cell on a k-mesh. Having only one k-point shifts that level, usually downwards through the exact exchange, and counting the step from it cancels that error.", "As the Fermi level rises through the gap, the defect's charge goes from 0 to −1. (0/−1) is shallow: no deeper state of its hole was found, and a hydrogen-like model with a calculated band mass of 0.26 free-electron masses binds it by under 0.01 eV. No positive state was found to be stable in the gap (though the crossing (+1/−1) lies only 0.08 eV inside the valence band).", "Counting from the valence-band top, the study from r²SCAN's energies, in the same gap, has (0/−1) shallow, under 0.01 eV from the valence-band top by a hydrogen-like model.", "At a charge of −1, it has 4 Mg at 2.04 Å.", "The remaining notes are on the crystal's structure and ground state.", "Another structure of this formula, in space group Pnma, lies 7 meV per atom below the crystal.", "In r²SCAN, a gap as narrow as this crystal's is often half the real one, or less."]}, "run_times": {"this_property": ["Our DFT code, r²SCAN single point (6 atoms, 96 k-points): 6 s on 4 vCPUs (AMD EPYC).", "Our DFT code, HSE06 single point with band energies, 2 runs (6 atoms, 245 k-points, bands at 5 k-points): 74 s to 1.7 min each on 16 vCPUs (AMD EPYC).", "Our DFT code, r²SCAN single point with band energies (6 atoms, 216 k-points, bands at 4 k-points): 7 s on 4 vCPUs (AMD EPYC).", "Our DFT code, r²SCAN DFPT permittivity and Born charges with their ground state (6 atoms, 108 k-points): 3.4 min on 4 vCPUs (AMD EPYC).", "Our DFT code, r²SCAN DFPT Γ-point phonons with their ground state (6 atoms, 108 k-points): 4.2 min on 4 vCPUs (AMD EPYC).", "pydefect, finite-size charge corrections, 13 runs: 2 to 3 s each on 4 vCPUs (AMD EPYC), summing to 28 s.", "Our DFT code, HSE06 single point of the perfect supercell for the step to the valence-band top (48 atoms, 1 k-point): 12 s on 16 vCPUs (Intel Xeon).", "Our DFT code, HSE06 single point with band edges for the step to the valence-band top (6 atoms, 196 k-points): 8 s on 16 vCPUs (Intel Xeon).", "Its runs, timed or not, include those on the perfect crystal, and the semilocal search for the defect's structures."]}}